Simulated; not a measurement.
{"fragment": "SiH3", "formula": "SiH3", "covered_by": "Cl*, 10 in the cell, or 8.5 a nm²", "face": "CoSi(100)", "about": "Part of a network of reactions for the thermal atomic layer deposition of CoSi on itself. The slab was cut from the crystal at rev-vdW-DF2's lattice (a = 4.419 Å), and is 7.5 Å thick, with its lowest 50% of atoms held and Co and Si outermost. In rev-vdW-DF2 it had the lowest surface energy, by only 1 to 3%, of 29 endings of 6 low-index faces that aren't polar, each in its smallest cell, at chemical potentials midway between those of the film's equilibria with its two neighbouring solids. In rev-vdW-DF2's tests of this slab with Cl, CO and an adatom, a finer k-mesh than the energies' moved an energy of adsorption by up to 0.008 eV (0.5%), a wider cell (where the site was the same) by 0.005 eV (0.3%), and more held layers by 0.01 eV (0.7%), where the percentages are of those energies' mean size. The clean slab has no moment in rev-vdW-DF2, but r²SCAN+rVV10 has a magnetic state that is 20 meV an atom lower, which isn't used.", "method": "Plane-wave PAW DFT in our DFT code. rev-vdW-DF2 made the structures and vibrations, from starts that learned potentials proposed, and r²SCAN+rVV10, optB88-vdW and RPBE are single points on those structures. optB88-vdW is close kin to rev-vdW-DF2, so their agreement shows little. RPBE has no dispersion, so it binds large fragments too weakly, to the slab and to each other. A star marks what is adsorbed. Energies are electronic, with no zero-point energy unless they say so. PET-MAD ran with D3 dispersion. The slab is Co48Si48, with its lowest 48 atoms held, in a cell of 1.17 nm² by 22.5 Å, with a dipole correction. Its k-mesh is 2×2 shifted for structures and 3×3 for energies, which are extrapolated from a Gaussian smearing of 0.2 eV. Each energy had a search for lower electronic states. rev-vdW-DF2's also tested for a magnet, and the other methods have spin only where it found one. In a bond or a structure the slab's atoms are marked (s) and the layer's (l), and z is from the slab's highest atom under the layer alone. Atoms count as bonded within 1.22 times the sum of their covalent radii plus 0.1 Å, and hollows of different stacking aren't told apart. Wavenumbers are with the slab held still, so by the reduced mass the stretch of a bond to one of its atoms is too low, by up to about half where that atom is much the lighter. The layer is held still too, so the stretch of a heavy atom's bond to one of its light atoms can be several times too low. The layer's copies are spectators, and whatever the equation names is added to them. Every structure has that same count, which stay whole on the slab but are arranged anew, and its energy is taken against the layer alone, as its own search arranged it, which needn't be the lowest way. What is added can squeeze the spectators into the rest of a small cell, which can cost more than on a wide face at this coverage. Only a metal atom that is added, bare or in a complex, may bond to spectators, and not if one of its ligands is their like. Any other bond to one counts as another species, and so as another step. Whether such a layer would form, or last at a process's temperature, isn't tested here.", "the_layer_alone_in_rev-vdW-DF2": {"copies_by_their_bonds": {"Cl to 1 Co and 1 Si": 8, "Cl to 1 Si": 2}, "it_rebuilds_the_face": "It moves atoms of the slab by up to about 1.1 Å."}, "known_errors": ["Against 9 binding energies of H, O and small molecules on Ru, Rh and Ir, derived from measurements, the mean absolute error was 0.33 eV (29% of the mean size) in rev-vdW-DF2, 0.49 (43%) in r²SCAN+rVV10, 0.33 (29%) in optB88-vdW and 0.29 (25%) in RPBE. In rev-vdW-DF2, all of them were too strong. RPBE's error is mostly that of NH₃ and two alkanes, which it binds too weakly or not at all. In rev-vdW-DF2, 7 differences between them of over 0.2 eV (0.61 on average) were 25% off, and 100% had the right sign. So rev-vdW-DF2 missed our pass mark (0.2 eV and 25%, with differences under 50% off and 85% right in sign). Trends between faces are barely tested. No measured case had a halogen, a precursor or a large ligand, or was on Mo or a compound.", "That check is of clean faces. Among spectators only two values were checked, water's binding among O on Ru and CO's barrier to burning among O on Rh (with 0.44 of a layer, against the measured 0.5), and the mean absolute error was 0.18 eV (20% of the mean size) in rev-vdW-DF2, 0.33 (37%) in r²SCAN+rVV10, 0.18 (21%) in optB88-vdW and 0.27 (30%) in RPBE. These are too few for a pass.", "A lower arrangement may exist. A fragment that is no step's reactant has seldom had such a start.", "Of 161 random states and tops on covered faces, a search twice as long from another seed found one lower by over 0.1 eV for 29 (18%), by 1.12 eV at most, and only a higher one for 25. It found one for 1 of the 2 that had none.", "In 14 random cases with no spin in the narrower cells, VASP's r²SCAN+rVV10 gave the saddles' heights over their two ends within 0.008 eV of this program's on average (1.0% of their mean size), and 0.04 eV at worst."], "search": "The learned potential PET-MAD relaxed 56 starts, and then 32 changes to the lowest. Some were set aside, as it bonded to a spectator (24 starts); a spectator rose out of contact with the slab (4 starts); one of the slab's atoms left its site (2 starts). Another learned potential relaxed the lowest again. DFT relaxed 5 of the proposed structures. The given state is from one that PET-MAD relaxed from a like case's state.", "reaction": "SiH4(g) → SiH3* + 0.5 H2(g)", "its_energy_eV": {"covered": {"rev-vdW-DF2": -0.1, "r²SCAN+rVV10": -0.21, "optB88-vdW": 0.11, "RPBE": 0.93, "range": "1.14 eV, 338% of their mean size (0.32 eV without RPBE)", "signs": "differ"}, "clean": {"rev-vdW-DF2": -1.21, "r²SCAN+rVV10": -1.45, "optB88-vdW": -1.03, "RPBE": -0.65}}, "rise_from_the_clean_face_eV": {"rev-vdW-DF2": 1.1, "r²SCAN+rVV10": 1.24, "optB88-vdW": 1.13, "RPBE": 1.59, "range": "0.49 eV, 39% of their mean size (0.14 eV without RPBE)", "signs": "agree"}, "in_rev-vdW-DF2": {"bonded": "Si to 2 Co and 3 Si; H to 1 Co", "bonded_on_the_clean_face": "Si to 2 Co and 2 Si; H to 1 Co", "bonds_to_the_slab_Å": {"Si1–Co(s)": [2.3, 2.39], "Si1–Si(s)": [2.79, 2.81, 2.82], "H4–Co(s)": [1.58]}, "own_bonds_Å": {"Si1–H2": 1.49, "Si1–H3": 1.48, "Si1–H4": 1.69}, "bader_charge_e": 0.19, "bader_charges_e": {"Si1": 1.87, "H2": -0.63, "H3": -0.61, "H4": -0.45}, "work_function_eV": {"the_layer_alone": 5.66, "with_it": 5.61}, "wavenumbers_cm-1": "182 237 291 450 550 660 670 952 1137 1649 2194 2203", "to_the_nearest_spectators_Å": ["H2–Cl(l) 2.50", "H3–Cl(l) 2.78", "H4–Cl(l) 2.80"], "structure_Å": "Si1 0.00 0.00 0.63; H2 0.25 1.34 1.23; H3 0.50 -0.97 1.63; H4 -1.69 0.05 0.69; Co(s) 0.70 -0.62 -1.57; Si(s) -0.33 1.63 -1.60; Si(s) -0.85 -2.35 -0.66; Si(s) 2.25 0.92 -0.77; Co(s) -1.73 -0.13 -0.88; Cl(l) 1.18 3.66 1.36; Cl(l) 1.93 -3.35 1.38; Cl(l) -4.37 0.33 1.44"}, "notes_on_the_results": {"doubts": ["SiH3*, with the layer, moves an atom of the slab by about 1.15 Å, so it doesn't simply lie on the face as that was cut."]}, "run_times": ["a search for a fragment's layers with the learned potential PET-MAD (114 atoms): 3,923 s on 16 vCPUs (AMD EPYC).", "anneals by molecular dynamics, and relaxations with a learned potential, and not DFT (106 atoms): 85 s on one shared H100.", "relaxations with a learned potential, and not DFT, 2 runs (106 to 110 atoms): 1 to 2 s each on one shared H100.", "rev-vdW-DF2 relaxation of a slab in our DFT code, 10 runs (106 to 110 atoms): 62 to 143 s each on 16 vCPUs (AMD EPYC).", "rev-vdW-DF2 single point on a slab in our DFT code, with a search for lower electronic states, 4 runs (106 to 110 atoms): 41 to 782 s each on 16 vCPUs (AMD EPYC, Intel Xeon).", "a search for a fragment's poses with the learned potential PET-MAD (100 atoms): 205 s on 16 vCPUs (AMD EPYC).", "a search for a fragment's poses among spectators with the learned potential PET-MAD (110 atoms): 468 s on 16 vCPUs (AMD EPYC).", "r²SCAN+rVV10 single point on a slab in our DFT code, with a search for lower electronic states, 2 runs (106 to 110 atoms): 230 to 349 s each on 16 vCPUs (AMD EPYC, AMD EPYC 9755).", "optB88-vdW single point on a slab in our DFT code, with a search for lower electronic states, 2 runs (106 to 110 atoms): 70 to 98 s each on 16 vCPUs (AMD EPYC, AMD EPYC 9755).", "RPBE single point on a slab in our DFT code, with a search for lower electronic states, 2 runs (106 to 110 atoms): 55 to 102 s each on 16 vCPUs (AMD EPYC, AMD EPYC 9755).", "rev-vdW-DF2 force constants of an adsorbate by finite differences in our DFT code (110 atoms): 806 s on 16 vCPUs (AMD EPYC 9755)."]}